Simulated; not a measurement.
{"material": "amorphous Al₀.₈Sc₀.₂O₁.₅ on InP", "family": "amorphous insulators on silicon, germanium and other cubic channels", "design": {"channel": "InP", "host": "Al", "guest": "Sc", "share": 0.2, "nitrogen": 0}, "what": "one cell of amorphous Al₀.₈Sc₀.₂O₁.₅", "formula": "Al40Sc10O75", "method": "Quenched from the melt with the learned potential PET-MAD, which also gave the vibrations, and relaxed with its cell in r²SCAN (our DFT code). The gap with vibrations is from one snapshot, so its difference from the gap at rest is noisy. A gap is at Γ. It passes over one filled level for every 20 anions, and up to as many empty ones that are spread over fewer than ten atoms. Our DFT code is version 0.2.0, and VASP is version 6.6.1, in our patched build r10. PET-MAD gives forces in two ways, as the gradient of its energy and by a quicker direct prediction, which needn't agree with it. This cell was quenched with the gradient, and the glasses in the method's own check against measurements with the direct forces. The optical permittivity is from r²SCAN in VASP.", "check_against_measurements": {"summary": "This method failed its check, against internal photoemission from one group on 12 channels and photoemission from seven groups on silicon. Between channels, a change in the insulator's conduction edge over the channel's valence edge was 0.68 eV off (root mean square), where 0.5 was allowed and predicting no change gives 0.70. A change of insulator was 0.69 eV off for electrons, against 0.64, and 0.87 for holes, against 0.92. Without silica, both were about twice as far off as predicting no change. Against internal photoemission, the conduction edges of insulators other than silica lay 0.5 eV too low on silicon, on average, and 0.5 eV too high on germanium. Barriers for holes were 0.7 eV too high on average, and Al₂O₃'s and HfO₂'s on silicon 0.9 to 2.3 eV too high. Nine of the alloy channels weren't compared, SiGe among them. The channel's gap, which the barrier for electrons subtracts, is unchecked, as are the density, the permittivity and the bonds.", "properties": {}}, "caveats": ["By our own rule, a cell is partly crystallised if its cations' strongest Bragg peak is over half a perfect crystal's. Glassy ones have 0.15 to 0.4 of it, and some lie between.", "The hybrid's gaps of these glasses can miss those of real films by about 2 eV either way. Silica's is 9.9 eV against a measured 8.9 (Afanas'ev and Stesmans, 2000)."], "quench_ps": 13.8, "partly_crystallised": false, "density_g_cm3": 3.193, "optical_permittivity_zz": 3.017, "gap_ev": {"r2scan": 4.608, "hse06": 5.716, "dielectric_dependent_pbe0": 7.278, "dielectric_dependent_pbe0_with_vibrations": 6.893}, "cations": {"Al": {"anions_around": 4.525, "median_bond_angstrom": 1.802}, "Sc": {"anions_around": 6.0, "median_bond_angstrom": 2.109}}, "largest_force_left_ev_angstrom": 0.032, "structure_from_learned_potential": {"lattice_angstrom": [[11.208, 0.0, 0.0], [0.0, 11.208, 0.0], [0.0, 0.0, 11.208]], "sites_fractional": [["Sc", 0.4889, 0.4871, 0.9348], ["O", 0.8604, 0.0149, 0.7015], ["O", 0.2603, 0.919, 0.9197], ["O", 0.0742, 0.911, 0.3089], ["O", 0.6403, 0.9688, 0.8256], ["O", 0.1914, 0.2634, 0.4673], ["O", 0.8712, 0.7658, 0.5981], ["Al", 0.9076, 0.4777, 0.6336], ["O", 0.2984, 0.8083, 0.4855], ["O", 0.8917, 0.7955, 0.1632], ["O", 0.1159, 0.1392, 0.6784], ["O", 0.6689, 0.4831, 0.3627], ["O", 0.0634, 0.0337, 0.8726], ["O", 0.3276, 0.4906, 0.5701], ["Al", 0.4468, 0.8468, 0.5217], ["O", 0.0015, 0.4616, 0.2916], ["Al", 0.9065, 0.7715, 0.0043], ["Al", 0.1395, 0.164, 0.8344], ["Sc", 0.6609, 0.3632, 0.6969], ["Sc", 0.696, 0.2759, 0.9917], ["O", 0.5715, 0.3149, 0.8694], ["Al", 0.816, 0.7416, 0.4504], ["Al", 0.2478, 0.7901, 0.8033], ["Al", 0.1112, 0.9548, 0.0009], ["Al", 0.3043, 0.6549, 0.5443], ["Sc", 0.3752, 0.7859, 0.0133], ["Al", 0.497, 0.9658, 0.759], ["O", 0.8541, 0.3011, 0.2665], ["O", 0.2753, 0.1975, 0.9094], ["Al", 0.6347, 0.5043, 0.2021], ["Al", 0.7534, 0.6742, 0.666], ["Al", 0.3522, 0.0536, 0.9747], ["O", 0.7474, 0.8214, 0.3362], ["O", 0.4837, 0.9773, 0.6018], ["Sc", 0.5496, 0.1442, 0.5382], ["Sc", 0.0361, 0.9756, 0.7], ["Al", 0.8411, 0.4567, 0.332], ["O", 0.6933, 0.0132, 0.4897], ["O", 0.1283, 0.5161, 0.8567], ["O", 0.0636, 0.8014, 0.0062], ["Al", 0.421, 0.2431, 0.8249], ["O", 0.2587, 0.6594, 0.7002], ["Al", 0.1415, 0.5444, 0.7074], ["O", 0.3517, 0.3949, 0.8221], ["Sc", 0.6436, 0.8192, 0.9394], ["O", 0.8303, 0.9111, 0.9467], ["Al", 0.0126, 0.7732, 0.2594], ["O", 0.1101, 0.4188, 0.6096], ["O", 0.464, 0.2695, 0.6712], ["O", 0.4149, 0.8276, 0.7784], ["Al", 0.1842, 0.9127, 0.4355], ["Al", 0.4243, 0.4257, 0.6728], ["O", 0.2723, 0.0356, 0.4131], ["Al", 0.8101, 0.5388, 0.0254], ["Al", 0.0366, 0.7414, 0.6082], ["O", 0.9796, 0.0125, 0.0982], ["O", 0.6869, 0.1911, 0.6498], ["O", 0.1341, 0.6795, 0.2585], ["O", 0.8127, 0.1808, 0.8778], ["Al", 0.7348, 0.7556, 0.1837], ["O", 0.8857, 0.4571, 0.4833], ["O", 0.0696, 0.8908, 0.5411], ["Al", 0.5667, 0.3489, 0.3934], ["Al", 0.7859, 0.0284, 0.841], ["O", 0.0983, 0.8134, 0.7468], ["O", 0.7053, 0.1103, 0.0662], ["O", 0.9435, 0.6185, 0.975], ["O", 0.5576, 0.4324, 0.5475], ["Al", 0.9942, 0.034, 0.2532], ["Al", 0.2193, 0.4126, 0.4916], ["O", 0.7673, 0.5206, 0.6983], ["O", 0.3683, 0.7187, 0.1778], ["O", 0.6047, 0.6646, 0.2122], ["O", 0.9415, 0.6851, 0.3753], ["O", 0.4718, 0.9421, 0.029], ["Al", 0.4785, 0.7207, 0.2879], ["O", 0.6935, 0.6672, 0.5169], ["O", 0.4667, 0.167, 0.0677], ["Al", 0.3044, 0.1831, 0.3923], ["O", 0.253, 0.6939, 0.9301], ["Al", 0.5036, 0.6887, 0.7563], ["O", 0.5712, 0.048, 0.2733], ["O", 0.5043, 0.6812, 0.9327], ["Al", 0.0765, 0.5802, 0.3712], ["O", 0.4427, 0.2467, 0.4329], ["O", 0.4441, 0.6049, 0.3865], ["O", 0.5196, 0.5276, 0.7536], ["Sc", 0.0358, 0.2533, 0.572], ["O", 0.9017, 0.3312, 0.6971], ["Al", 0.0102, 0.3203, 0.2266], ["O", 0.471, 0.6981, 0.5907], ["O", 0.2142, 0.488, 0.3578], ["Al", 0.9126, 0.3026, 0.8523], ["O", 0.6812, 0.8956, 0.1216], ["O", 0.6714, 0.2365, 0.4169], ["Al", 0.7907, 0.0915, 0.5842], ["O", 0.0656, 0.1706, 0.2751], ["O", 0.0631, 0.2896, 0.8749], ["O", 0.9946, 0.6017, 0.6827], ["O", 0.1599, 0.532, 0.0758], ["O", 0.6383, 0.4681, 0.0428], ["O", 0.1359, 0.6448, 0.51], ["O", 0.5334, 0.372, 0.2361], ["O", 0.219, 0.049, 0.0861], ["Al", 0.5707, 0.5775, 0.4797], ["Al", 0.1063, 0.6336, 0.9675], ["O", 0.656, 0.7404, 0.7655], ["Al", 0.6453, 0.9425, 0.3571], ["Al", 0.8144, 0.9964, 0.1034], ["O", 0.8367, 0.0496, 0.2684], ["Al", 0.5666, 0.041, 0.1192], ["O", 0.8345, 0.3951, 0.9541], ["O", 0.7501, 0.6972, 0.0215], ["O", 0.434, 0.0842, 0.8328], ["Sc", 0.2663, 0.5656, 0.2032], ["O", 0.7983, 0.5304, 0.1884], ["O", 0.898, 0.1583, 0.4875], ["Sc", 0.2005, 0.3918, 0.9612], ["Al", 0.8025, 0.1806, 0.3556], ["Al", 0.1815, 0.1777, 0.1626], ["O", 0.3704, 0.4168, 0.066], ["O", 0.3062, 0.2323, 0.2396], ["Al", 0.424, 0.2939, 0.1528], ["O", 0.1081, 0.3029, 0.1047], ["O", 0.5191, 0.8419, 0.3825]]}, "structure_after_r2scan": {"lattice_angstrom": [[11.108, -0.256, -0.107], [-0.256, 11.013, -0.135], [-0.107, -0.135, 11.61]], "sites_fractional": [["Sc", 0.4848, 0.4915, 0.9404], ["O", 0.8575, 0.0189, 0.6948], ["O", 0.2631, 0.9259, 0.918], ["O", 0.0584, 0.8997, 0.3189], ["O", 0.6403, 0.9683, 0.8205], ["O", 0.2, 0.2624, 0.4732], ["O", 0.8652, 0.739, 0.5858], ["Al", 0.9044, 0.4726, 0.6332], ["O", 0.294, 0.8117, 0.4881], ["O", 0.8999, 0.7779, 0.1628], ["O", 0.1132, 0.1484, 0.6868], ["O", 0.7087, 0.4725, 0.3425], ["O", 0.0582, 0.0305, 0.8705], ["O", 0.3621, 0.5161, 0.5577], ["Al", 0.449, 0.8514, 0.5112], ["O", 0.0141, 0.4615, 0.2783], ["Al", 0.906, 0.7739, 0.0062], ["Al", 0.1329, 0.169, 0.839], ["Sc", 0.6074, 0.3648, 0.6767], ["Sc", 0.6845, 0.2746, 0.9733], ["O", 0.5559, 0.3221, 0.8625], ["Al", 0.794, 0.7114, 0.4438], ["Al", 0.2511, 0.7979, 0.8098], ["Al", 0.1138, 0.9595, 0.995], ["Al", 0.288, 0.6688, 0.562], ["Sc", 0.3727, 0.7885, 0.0235], ["Al", 0.4986, 0.9773, 0.7498], ["O", 0.8655, 0.2956, 0.2609], ["O", 0.2749, 0.1963, 0.9087], ["Al", 0.6434, 0.4976, 0.1962], ["Al", 0.7361, 0.6636, 0.6556], ["Al", 0.3596, 0.0599, 0.9698], ["O", 0.7543, 0.8055, 0.3307], ["O", 0.4879, 0.9815, 0.5963], ["Sc", 0.5589, 0.1235, 0.4907], ["Sc", 0.0375, 0.9801, 0.6953], ["Al", 0.8568, 0.4665, 0.2929], ["O", 0.7068, 0.0087, 0.4773], ["O", 0.1169, 0.5147, 0.8752], ["O", 0.0645, 0.8063, 0.0035], ["Al", 0.406, 0.2519, 0.8221], ["O", 0.2652, 0.6484, 0.715], ["Al", 0.1365, 0.542, 0.7338], ["O", 0.3347, 0.4101, 0.851], ["Sc", 0.6414, 0.8243, 0.9372], ["O", 0.828, 0.915, 0.945], ["Al", 0.9992, 0.7507, 0.2765], ["O", 0.1903, 0.4176, 0.6495], ["O", 0.4229, 0.3041, 0.6772], ["O", 0.4141, 0.8362, 0.7763], ["Al", 0.1755, 0.9073, 0.4367], ["Al", 0.3598, 0.4499, 0.7043], ["O", 0.2691, 0.0314, 0.4074], ["Al", 0.8051, 0.5398, 0.0105], ["Al", 0.0305, 0.7364, 0.614], ["O", 0.9776, 0.0126, 0.1006], ["O", 0.6682, 0.1944, 0.6284], ["O", 0.13, 0.6771, 0.299], ["O", 0.8067, 0.1806, 0.8694], ["Al", 0.7395, 0.749, 0.1747], ["O", 0.9763, 0.4399, 0.5003], ["O", 0.0641, 0.8888, 0.5438], ["Al", 0.5893, 0.356, 0.3861], ["Al", 0.7906, 0.025, 0.8331], ["O", 0.1071, 0.8156, 0.74], ["O", 0.7049, 0.1185, 0.0682], ["O", 0.9407, 0.6215, 0.9705], ["O", 0.5708, 0.4324, 0.5214], ["Al", 0.9914, 0.0209, 0.2528], ["Al", 0.2522, 0.4101, 0.5013], ["O", 0.7579, 0.5064, 0.6738], ["O", 0.3698, 0.7257, 0.1829], ["O", 0.6071, 0.6565, 0.2027], ["O", 0.916, 0.6429, 0.3714], ["O", 0.4782, 0.9473, 0.0267], ["Al", 0.489, 0.7166, 0.2833], ["O", 0.6638, 0.6599, 0.5153], ["O", 0.4682, 0.1715, 0.0711], ["Al", 0.3053, 0.1823, 0.3913], ["O", 0.2506, 0.7003, 0.9294], ["Al", 0.4957, 0.6966, 0.757], ["O", 0.5755, 0.0417, 0.2742], ["O", 0.4999, 0.6898, 0.9323], ["Al", 0.0682, 0.5535, 0.4031], ["O", 0.4503, 0.2439, 0.4285], ["O", 0.4426, 0.599, 0.3684], ["O", 0.4987, 0.5342, 0.7496], ["Sc", 0.0448, 0.2675, 0.5723], ["O", 0.9288, 0.334, 0.7], ["Al", 0.0213, 0.3115, 0.231], ["O", 0.4605, 0.7127, 0.5918], ["O", 0.2127, 0.4834, 0.3796], ["Al", 0.9111, 0.3065, 0.8486], ["O", 0.6898, 0.8936, 0.1242], ["O", 0.6807, 0.233, 0.402], ["Al", 0.7886, 0.1003, 0.5827], ["O", 0.0716, 0.1614, 0.276], ["O", 0.0562, 0.2862, 0.8954], ["O", 0.9963, 0.5939, 0.693], ["O", 0.1658, 0.5522, 0.0886], ["O", 0.6346, 0.4583, 0.0407], ["O", 0.1287, 0.6468, 0.5263], ["O", 0.5375, 0.3753, 0.2396], ["O", 0.2236, 0.0491, 0.0834], ["Al", 0.5149, 0.5794, 0.5028], ["Al", 0.1046, 0.6402, 0.9767], ["O", 0.6554, 0.7336, 0.7633], ["Al", 0.6658, 0.9371, 0.343], ["Al", 0.8127, 0.0069, 0.0973], ["O", 0.8345, 0.0438, 0.2699], ["Al", 0.5661, 0.05, 0.1245], ["O", 0.8226, 0.3999, 0.9342], ["O", 0.7462, 0.6982, 0.0135], ["O", 0.4381, 0.0935, 0.8291], ["Sc", 0.2571, 0.5787, 0.2333], ["O", 0.8066, 0.5324, 0.1635], ["O", 0.9015, 0.1678, 0.4914], ["Sc", 0.1972, 0.4004, 0.9817], ["Al", 0.8152, 0.1815, 0.3556], ["Al", 0.1858, 0.1715, 0.1667], ["O", 0.373, 0.4179, 0.0717], ["O", 0.3116, 0.231, 0.244], ["Al", 0.4246, 0.2991, 0.156], ["O", 0.1189, 0.3006, 0.1156], ["O", 0.5273, 0.8409, 0.3807]]}, "run_times": ["r²SCAN and HSE06 on the channel's crystal in our DFT code (8 atoms): 28 s on 16 vCPUs (AMD EPYC).", "melt and quench of the insulator on the channel with PET-MAD, 10 runs (265 atoms): 677 to 1,438 s each on 16 vCPUs (AMD EPYC, Intel Xeon).", "r²SCAN relaxation of the stack in our DFT code, 10 runs (265 atoms): 158 to 316 s each on 16 vCPUs (AMD EPYC).", "melt, quench and vibrations of the glass with PET-MAD, on its energy's gradient, 6 runs (125 atoms): 2,497 to 2,616 s each on 4 vCPUs (Intel Xeon).", "r²SCAN relaxation of the glass in our DFT code, 6 runs (125 atoms): 159 to 371 s each on 16 vCPUs (Intel Xeon).", "levels of the glass in our DFT code, once with HSE06 and twice with dielectric-dependent PBE0, 6 runs (125 atoms): 276 to 1,041 s each on 16 vCPUs (Intel Xeon)."]}